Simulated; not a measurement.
{"formula": "K2SO4", "space_group": "Pnma", "property": "the elastic constants, and the bulk, shear and Young's moduli", "method": {"name": "small strains, starting from the crystal as relaxed in PBE", "program": "our DFT code", "run_in": "PBE", "as_run": ["Our DFT code strained the relaxed crystal, in PBE."], "in_general": "The cell is strained slightly along each independent direction, its atoms are relaxed, and the elastic constants are read from the stresses, in the ground state's own method and magnetic order. The moduli are Hill's means for a dense polycrystal at 0 K. They say how a perfect crystal gives at first, and nothing of when it yields or breaks. Our DFT code, VASP or ABINIT gives the forces and stresses, and our own scripts fit the constants to them. Outside our DFT code they also relax the atoms, and they correct VASP's stress for its cutoff."}, "notes": ["Our DFT code strained the relaxed crystal, in PBE."], "structure": {"cell": {"a": 7.606, "b": 5.882, "c": 10.274}, "sites": [["K", "4c", 0.0047, 0.25, 0.202], ["K", "4c", 0.3265, 0.25, 0.9155], ["S", "4c", 0.27, 0.25, 0.5818], ["O", "4c", 0.1965, 0.25, 0.4456], ["O", "4c", 0.4659, 0.25, 0.5783], ["O", "8d", 0.2053, 0.0415, 0.6514]], "relaxed_in": "PBE", "starting_structure": "a measured one from the Crystallography Open Database"}, "values": {"bulk_modulus_in_GPa": 26, "shear_modulus_in_GPa": 13, "Young's_modulus_in_GPa": 33}, "notes_on_the_results": {"notes": ["Elastic constants in GPa (atoms relaxed under strains of about 1%, x along a and y in the plane of a and b): C₁₁ = 47.0, C₁₂ = 17.8, C₁₃ = 16.4, C₂₂ = 43.9, C₂₃ = 17.2, C₃₃ = 43.9, C₄₄ = 6.9, C₅₅ = 15.4, C₆₆ = 16.2.", "A polycrystal, by Hill's mean: bulk modulus 26.4 GPa, shear modulus 12.6 GPa, Young's modulus 32.7 GPa, Poisson's ratio 0.29."]}, "run_times": {"this_calculation": ["Our DFT code, PBE relaxation in a fixed cell for the elastic constants, 7 runs (28 atoms, 54 k-points): from 16 s (5 steps) to 40 s (6 steps) on 16 vCPUs, summing to 3.3 min."]}}